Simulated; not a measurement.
{"formula": "CuGaTeS", "space_group": "Cc", "property": "quasiparticle band gap", "method": {"name": "G₀W₀ from r²SCAN with the DFT code's correction for the incomplete basis, without phonons or spin–orbit coupling, but for the values that name the coupling", "program": "The DFT code, with the basis correction from", "known_error": "In our tests on 40 compounds of Cu, G₀W₀ from r²SCAN with the basis correction and the self-energy's diagonal alone missed 26 measured band gaps by 0.3 eV on average (by 14% in the median) and by 0.8 at worst, and was too wide in 6 and too narrow in 20. It lay from 0.19 eV below to 0.78 eV above the 14 measured optical gaps, which excitons can lower, and differed from them by 7% in the median. Spin–orbit coupling was included in those tests."}, "notes": ["For the gap with spin–orbit coupling, each band edge is moved as the coupling moves it in r²SCAN."], "values": {"band_gap_eV": 1.62, "gap_type": "direct", "valence_top_at": "Γ", "conduction_bottom_at": "Γ", "least_direct_gap_eV": 1.62, "numerical_error_eV": 0.25, "quasiparticle_weight_at_valence_top": 0.72, "quasiparticle_weight_at_conduction_bottom": 0.78, "gap_between_the_same_states_in_r²SCAN_eV": 0.92, "gap_between_the_same_states_with_bare_exchange_eV": 8.9, "band_gap_with_spin_orbit_eV": 1.59, "least_direct_gap_with_spin_orbit_eV": 1.59}, "structure": {"cell": {"a": 8.021, "b": 8.025, "c": 6.854, "beta": 124.91}, "sites": [["Cu", "4a", 0, 0.1517, 0], ["Ga", "4a", 0.0433, 0.3916, 0.4996], ["Te", "4a", 0.1456, 0.1189, 0.7502], ["S", "4a", 0.1524, 0.3752, 0.2495]], "relaxed_in": "r²SCAN", "starting_structure": "a calculated one from the Open Quantum Materials Database"}, "ground_state": {"method": "r²SCAN", "program": "dft", "energy_above_hull_meV_per_atom": 40, "band_gap_eV": 0.92, "band_gap_with_spin_orbit_eV": 0.89, "magnetic_order": "none"}, "notes_on_the_results": {"notes": ["On 72 k-points, with the screening and the empty bands cut off at 100 eV, G₀W₀'s gap is an unconverged 1.29 eV between the final edge states. Extrapolating the mesh, from 32 and 72 points, changes that by +0.03 eV. The DFT code's own correction for the incomplete basis, taken from two further runs on that finer mesh, one without it and one with it and with the program's own choice of bands and screening cutoff, changes it by +0.31 eV. The numerical error is about ±0.25 eV, mostly from the basis. The basis's share of that error isn't measured for this crystal, but is taken as 40% of the correction, and at least 0.25 eV.", "The compact d levels of Cu converge very slowly with the basis in GW, so where they form a band edge, the gap rests on the DFT code's correction for that basis, and may be off by a few tenths of an eV.", "As is usual, this G₀W₀ takes only the self-energy's diagonal, and linearises the quasiparticle equation. The weights Z are from the runs without the basis correction.", "The DFT code gives the quasiparticle levels and their correction for the basis, and our own scripts extrapolate them in k-points and interpolate them onto a denser mesh of k-points."]}, "run_times": {"this_property": ["G₀W₀@r²SCAN quasiparticle energies with their ground state (8 atoms, 32 k-points, 465 bands, 100 eV screening cutoff): 49 s on 4 vCPUs (AMD EPYC).", "G₀W₀@r²SCAN quasiparticle energies with their ground state (8 atoms, 72 k-points, 465 bands, 100 eV screening cutoff): 46 s on 16 vCPUs (AMD EPYC).", "r²SCAN single point with band energies, 2 runs (8 atoms, 128 k-points): 14 s (bands at 28 k-points) and 21 s (bands at 2 k-points) on 4 vCPUs (AMD EPYC).", "G₀W₀@r²SCAN quasiparticle energies without the basis correction, with their ground state (8 atoms, 72 k-points, 465 bands, 100 eV screening cutoff): 2.5 min on 4 vCPUs (Intel Xeon).", "G₀W₀@r²SCAN quasiparticle energies with the basis correction, with their ground state (8 atoms, 72 k-points, 299 bands, 100 eV screening cutoff): 2.9 min on 4 vCPUs (Intel Xeon).", "r²SCAN+SOC single point with band energies (8 atoms, 80 k-points, with a search for the band edges over many further k-points): 16 s on 16 vCPUs (AMD EPYC).", "Together these used 44 vCPU-minutes."]}}